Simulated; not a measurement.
{"formula": "C21H13NOS2", "space_group": "P-1", "property": "spin–orbit splittings at the band edges", "method": {"name": "r²SCAN with spin–orbit coupling", "program": "dft", "known_error": "In our tests on 11 semiconductors with no atom heavier than tellurium, r²SCAN's split-off energies were typically 5% under the measured ones (in Carrier and Wei, arXiv:cond-mat/0403409), while its gaps are usually too narrow, and its spin splittings have had only one test against measurement (Sakano et al., arXiv:1205.3005)."}, "notes": ["The bands, and so the gap, were made self-consistent with spin–orbit coupling, with no atom moved.", "The crystal has an inversion, which with time reversal keeps every level twofold, so no band's spins are split.", "Coordinates of k are in the reciprocal axes of the conventional cell."], "caution": "The crystal's structure or ground state is in some doubt; see the notes after the results.", "values": {"r²SCAN_gap_without_the_coupling_eV": 1.44, "r²SCAN_gap_with_the_coupling_eV": 1.44, "valence_top_at": "zone-boundary point k = (0, 0, 0.5)", "conduction_bottom_at": "zone-boundary point k = (0, 0, 0.5)", "valence_spin_splitting_meV": 0, "valence_spin_splitting_coefficient_α_eV_Å": 0, "conduction_spin_splitting_meV": 0, "conduction_spin_splitting_coefficient_α_eV_Å": 0}, "structure": {"cell": {"a": 7.248, "b": 10.033, "c": 11.284, "alpha": 105.77, "beta": 98.83, "gamma": 91.51}, "sites": [["C", "2i", -0.0025, 0.2669, 0.0471], ["C", "2i", 0.0052, 0.5236, 0.197], ["C", "2i", 0.0317, 0.8214, 0.0743], ["C", "2i", 0.0945, 0.0807, 0.8888], ["C", "2i", 0.1107, 0.4677, 0.2954], ["C", "2i", 0.1254, 0.6943, 0.4602], ["C", "2i", 0.1522, 0.2537, 0.135], ["C", "2i", 0.1598, 0.5565, 0.4187], ["C", "2i", 0.1739, 0.3358, 0.2659], ["C", "2i", 0.1893, 0.7688, 0.584], ["C", "2i", 0.255, 0.0735, 0.9715], ["C", "2i", 0.2596, 0.2819, 0.3658], ["C", "2i", 0.2842, 0.1598, 0.0926], ["C", "2i", 0.2962, 0.3699, 0.4833], ["C", "2i", 0.3062, 0.1335, 0.3492], ["C", "2i", 0.3515, 0.1958, 0.6022], ["C", "2i", 0.3703, 0.3343, 0.5966], ["C", "2i", 0.4026, 0.1662, 0.7161], ["C", "2i", 0.4463, 0.4387, 0.705], ["C", "2i", 0.4779, 0.2714, 0.8223], ["C", "2i", 0.4972, 0.5925, 0.1833], ["H", "2i", 0.052, 0.7482, 0.3987], ["H", "2i", 0.0783, 0.3919, 0.7634], ["H", "2i", 0.0737, 0.0116, 0.7948], ["H", "2i", 0.099, 0.5612, 0.1437], ["H", "2i", 0.1531, 0.8109, 0.1397], ["H", "2i", 0.226, 0.066, 0.2634], ["H", "2i", 0.3559, -0.0002, 0.9397], ["H", "2i", 0.4122, 0.1564, 0.1554], ["H", "2i", 0.3806, 0.0607, 0.721], ["H", "2i", 0.4547, 0.1217, 0.3453], ["H", "2i", 0.4362, 0.5109, 0.1006], ["H", "2i", 0.4571, 0.5452, 0.7008], ["H", "2i", 0.4844, 0.7532, 0.0897], ["O", "2i", 0.2599, 0.5052, 0.5065], ["N", "2i", 0.2454, 0.8294, 0.6877], ["S", "2i", 0.1619, 0.6079, 0.9103], ["S", "2i", 0.2459, 0.0634, 0.4716]], "relaxed_in": "r²SCAN+rVV10", "starting_structure": "a measured one from the Crystallography Open Database"}, "ground_state": {"method": "r²SCAN+rVV10", "program": "dft", "energy_above_hull_meV_per_atom": 242, "magnetic_order": "none"}, "notes_on_the_results": {"notes": ["Without the coupling, neither edge is a threefold level that lies clear of the other bands, so no split-off energy is given.", "The remaining notes are on the crystal's structure and ground state.", "In our tests on crystals of molecules, so narrow a gap in r²SCAN+rVV10 was typically 25 to 40% narrower than HSE06's, which may itself be too narrow."]}, "run_times": {"this_property": ["r²SCAN single point, 2 runs (76 atoms): 11 s (12 k-points) and 27 s (54 k-points) on 16 vCPUs (Intel Xeon).", "r²SCAN single point with band energies, 2 runs (76 atoms, 12 k-points): 35 s (bands at 38 k-points) and 41 s (bands at 69 k-points) on 16 vCPUs (Intel Xeon).", "r²SCAN+SOC single point with band energies (76 atoms, 12 k-points, with a search for the band edges over many further k-points): 53 s on 16 vCPUs (Intel Xeon).", "Together these used 45 vCPU-minutes."]}}